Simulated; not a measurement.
{"material": "amorphous Sb₃₂Si₇Te₆₁", "nominal_atomic_percent": {"Sb": 32.0, "Si": 7.0, "Te": 61.0}, "how_its_cells_were_made": "A learned potential (a NEP) cooled 6 melts of about 100 atoms (starting temperature 1200 K) at 0.7 to 2.1 K/ps, under 0.3 GPa, and another, PET-MAD, annealed them. VASP, in r²SCAN+rVV10 without spin, then relaxed each glass's atoms and volume at 0 K. The melts were cooled under a load, which was chosen to bring six trial glasses near their measured densities. So fast a quench leaves more disorder than a real glass has, and the composition may really crystallise or unmix.", "cell": "Number 2 of 6. One cell's values scatter about the glass's.", "atoms_in_the_cell": {"Sb": 32, "Si": 7, "Te": 61}, "structure": {"method": "A learned potential's quench, last relaxed in r²SCAN+rVV10 by our DFT code.", "cubic_cell_side_angstrom": 15.237, "positions_angstrom": {"Sb": [[7.35, 10.58, 5.71], [8.26, 1.79, 12.78], [5.96, 9.22, 0.83], [8.26, 12.81, 7.38], [2.36, 8.51, 7.32], [8.05, 7.16, 9.94], [11.48, 9.21, 4.7], [3.12, 15.14, 10.14], [5.71, 6.26, 0.76], [11.58, 12.33, 1.81], [7.14, 2.88, 6.25], [13.99, 13.73, 9.57], [3.37, 2.0, 12.25], [0.63, 4.72, 7.36], [3.1, 2.73, 4.69], [10.64, 5.76, 12.39], [3.08, 10.84, 10.64], [3.42, 13.15, 14.39], [15.17, 14.81, 3.09], [14.17, 11.67, 13.7], [8.83, 9.03, 1.6], [10.34, 2.01, 3.83], [2.85, 7.69, 2.67], [4.21, 4.45, 8.4], [6.73, 1.39, 2.31], [11.22, 1.34, 10.18], [6.03, 6.08, 11.88], [13.73, 8.52, 6.47], [2.54, 11.92, 3.61], [5.5, 12.63, 8.35], [10.56, 13.77, 13.04], [12.76, 8.31, 1.32]], "Si": [[14.98, 2.12, 10.23], [3.35, 8.54, 13.68], [14.98, 3.49, 3.0], [7.09, 13.35, 14.39], [13.64, 5.53, 14.31], [10.75, 10.04, 7.98], [3.19, 1.53, 1.08]], "Te": [[15.2, 7.1, 0.34], [13.42, 6.25, 11.93], [10.96, 2.42, 13.06], [14.95, 2.23, 5.13], [1.03, 0.82, 8.48], [1.27, 3.72, 11.47], [1.65, 13.22, 11.63], [0.8, 6.96, 9.1], [6.4, 9.9, 8.85], [8.38, 0.25, 4.72], [0.85, 13.33, 5.35], [4.52, 1.82, 7.3], [14.68, 3.19, 14.36], [2.72, 9.71, 0.61], [3.44, 6.06, 14.22], [0.84, 12.61, 1.37], [8.87, 3.16, 1.7], [13.5, 5.67, 6.03], [12.36, 14.32, 3.64], [8.72, 11.37, 3.23], [9.9, 4.15, 5.77], [1.28, 9.43, 4.26], [5.18, 12.77, 5.58], [6.52, 5.56, 7.24], [1.39, 9.16, 12.19], [9.41, 11.39, 9.61], [9.33, 8.43, 6.64], [13.62, 10.66, 2.89], [13.95, 0.4, 11.76], [8.01, 6.99, 3.36], [2.09, 3.73, 1.93], [12.14, 9.78, 14.26], [5.58, 13.0, 1.13], [10.3, 5.48, 9.3], [13.19, 3.35, 9.01], [14.54, 6.01, 3.38], [12.45, 11.92, 11.37], [2.76, 5.61, 5.69], [11.96, 14.68, 7.97], [8.71, 15.22, 15.02], [1.49, 11.05, 8.33], [11.35, 5.72, 0.07], [9.77, 8.44, 11.79], [3.58, 0.15, 3.14], [8.62, 14.99, 10.83], [5.65, 3.37, 10.74], [5.77, 3.68, 3.83], [1.78, 0.38, 14.55], [12.93, 13.9, 15.0], [5.5, 13.9, 12.5], [8.81, 11.59, 13.83], [5.24, 2.5, 0.01], [5.58, 9.38, 12.94], [11.75, 11.6, 6.26], [9.04, 2.99, 9.25], [12.53, 8.58, 9.02], [4.29, 8.1, 9.39], [13.33, 2.44, 1.43], [5.24, 8.65, 3.74], [7.67, 5.42, 14.04], [10.65, 5.89, 3.75]]}}, "density": {"method": "The volume that VASP's r²SCAN+rVV10 gave after the learned potential's quench.", "known_error": "It was about 4% under the measured density in 32 chalcogenide glasses and films.", "g_per_cm3": 5.57}, "thermal_conductivity": {"method": "Calculated by the harmonic theory of Allen and Feldman, in r²SCAN+rVV10 without spin, by our plane-wave PAW DFT code. That relaxed the cell's atoms again at its volume, to 0.003 eV/Å, and found its force constants by perturbation theory, at 300 eV and Γ. They were interpolated to 4×4×4 wavevectors, with the long-ranged forces of the Born charges. A mode's diffusivity sums its couplings to the others by the heat flux, and we gave that sum's delta function a Gaussian's standard deviation of 0.28 meV, which is four spacings of the lower half of the modes. The modes have Bose–Einstein statistics, and the structure is frozen at every temperature. Anharmonicity, the long free paths of sound waves, any electrons' heat and a film's interfaces are left out.", "known_error": "It usually reads low, and it failed its check on changes. For about 35 chalcogenide glasses and films at room temperature, it gave a median of about 0.75 of the measured value, and 0.6 to 1.15 for eight in ten. Most bulk selenides read about 0.7, as did Ge₂Sb₂Te₅, the best-measured film, while one laboratory's films and two Te-rich glasses mostly read high. It followed the changes among bulk Ge–Ga–Se glasses, but among like tellurides it did worse than assuming none. Other temperatures are unchecked, and many such glasses soften or crystallise below 600 K.", "at_300_k_w_per_m_k": 0.132, "along_x_y_and_z_at_300_k_w_per_m_k": [0.144, 0.121, 0.131], "by_temperature_w_per_m_k": {"100 K": 0.124, "150 K": 0.129, "200 K": 0.131, "250 K": 0.131, "300 K": 0.132, "400 K": 0.132, "500 K": 0.133, "600 K": 0.133}}, "dielectric_response": {"method": "Perturbation theory in r²SCAN+rVV10 by our DFT code, on one shifted k-point, with the ions' part from the harmonic modes at Γ. One soft mode can dominate that part in a cell.", "known_error": "These weren't checked against measurements, and defect levels in a quenched cell's gap can inflate them. In 99 chalcogenide cells the electronic constant was a median 6% above that of a method in VASP, and the static one 9%. In this cell, the program warned that the k-points may be too few for this response.", "electronic_dielectric_constant": 16.2, "static_dielectric_constant": 34.2, "mean_born_charges_e": {"Sb": 2.95, "Si": 1.93, "Te": -1.77}}, "notes_on_the_results": {"remarks": ["1 of the 6 melts showed Bragg peaks at first, and ended amorphous only when cooled again, faster."]}, "run_times": ["r²SCAN+rVV10 relaxation, perturbation theory with a field and Allen–Feldman sums in our DFT code (100 atoms): 2,999 s on 16 vCPUs (AMD EPYC)."]}